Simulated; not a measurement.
{"formula": "ZrCu2Al4", "space_group": "P2_1/m", "property": "electric field gradients and quadrupole couplings", "method": {"name": "r²SCAN", "program": "dft", "known_error": "In our tests on 74 crystals, 83 quadrupole couplings of various elements lay typically 10% from the measured ones, and within 25% four times in five, though small ones can be far off."}, "notes": ["The gradients are for atoms at rest. Vzz is the tensor's principal value of largest size. A coupling is the size of eQVzz/h, for the isotope's tabulated quadrupole moment Q (Stone, IAEA, INDC(NDS)-0833, 2021). A site's number counts its element's sites in the structure's order."], "caution": "Some of these results are doubtful; see the notes after them.", "structure": {"cell": {"a": 6.409, "b": 4.054, "c": 8.764, "beta": 109.63}, "sites": [["Zr", "2e", 0.143, 0.25, 0.2808], ["Cu", "2e", 0.7162, 0.25, 0.9188], ["Cu", "2e", 0.7207, 0.25, 0.4358], ["Al", "2e", 0.1006, 0.25, 0.6173], ["Al", "2e", 0.1156, 0.25, 0.9384], ["Al", "2e", 0.5132, 0.25, 0.6224], ["Al", "2e", 0.5561, 0.25, 0.1397]], "relaxed_in": "r²SCAN", "starting_structure": "a calculated one from the Alexandria database"}, "values": {"sites": {"Zr": {"Vzz_1e21_V_per_m2": 5.01, "asymmetry": 0.52, "isotope": "91Zr", "quadrupole_coupling_size_MHz": 21.3, "highest_NQR_line_MHz": 6.11}, "Cu1": {"Vzz_1e21_V_per_m2": 2.27, "asymmetry": 0.07, "Vzz_axis": "at 60° to its shortest bond (to Al)", "isotope": "63Cu", "quadrupole_coupling_size_MHz": 12.1, "highest_NQR_line_MHz": 6.06}, "Cu2": {"Vzz_1e21_V_per_m2": 1.53, "asymmetry": 0.39, "Vzz_axis": "along a", "isotope": "63Cu", "quadrupole_coupling_size_MHz": 8.16, "highest_NQR_line_MHz": 4.18}, "Al1": {"Vzz_1e21_V_per_m2": 2.05, "asymmetry": 0.55, "isotope": "27Al", "quadrupole_coupling_size_MHz": 7.26, "highest_NQR_line_MHz": 2.07}, "Al2": {"Vzz_1e21_V_per_m2": 2.52, "asymmetry": 0.35, "isotope": "27Al", "quadrupole_coupling_size_MHz": 8.94, "highest_NQR_line_MHz": 2.62}, "Al3": {"Vzz_1e21_V_per_m2": -1.37, "asymmetry": 0.95, "isotope": "27Al", "quadrupole_coupling_size_MHz": 4.85, "highest_NQR_line_MHz": 1.29}, "Al4": {"Vzz_1e21_V_per_m2": -1.41, "asymmetry": 0.47, "isotope": "27Al", "quadrupole_coupling_size_MHz": 4.99, "highest_NQR_line_MHz": 1.44}}}, "ground_state": {"method": "r²SCAN", "program": "dft", "energy_above_hull_meV_per_atom": 57, "magnetic_order": "none"}, "notes_on_the_results": {"notes": ["By Löwdin's projections, Cu1's d orbitals hold 9.68 electrons, and dxy + dx²−y² − (dxz + dyz)/2 − dz² is −0.01, with z along the axis of Vzz; Cu2's d orbitals hold 9.67 electrons, and dxy + dx²−y² − (dxz + dyz)/2 − dz² is 0.00, with z along the axis of Vzz. These counts move charge from anions to cations, so they compare only between sites with like neighbours, and to about 0.03 electron. A positive imbalance makes Vzz more positive, but uneven p orbitals, which aren't counted, often outweigh it.", "At Zr, Al1, Al2, Al3 and Al4, a coarser mesh of k-points may change the gradient by up to a quarter, or by 0.04 × 10²¹ V/m² where it is small.", "Where the asymmetry is near 1, Vzz's sign and axis say little."]}, "run_times": {"this_property": ["r²SCAN single point with electric field gradients, 2 runs (14 atoms): 14 s (384 k-points) and 25 s (864 k-points) on 16 vCPUs (AMD EPYC).", "r²SCAN single point (14 atoms, 384 k-points): 17 s on 16 vCPUs (AMD EPYC).", "Together these used 15 vCPU-minutes."]}}